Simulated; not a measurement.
{"formula": "Ca3Tm2UN6", "space_group": "C2/m", "property": "band gap", "method": {"name": "HSE06, without phonons or spin–orbit coupling, but for the values that name the coupling", "program": "our DFT code", "known_error": "In our three tests on gaps that end in an empty f level, HSE06 without spin–orbit coupling lay 0 to 1.1 eV above the measured optical gap."}, "notes": ["HSE06's band edges were sought on its k-mesh, at points where the ground state's bands lie at or near their edges, and where its own levels pointed to a narrower gap. So a place that symmetry doesn't fix is usually taken from those bands, and is only rough.", "Real 4f levels can lie within the gap, and absorb light below it.", "Coordinates of k are in the reciprocal axes of the conventional cell.", "The remaining notes are on the crystal's structure and ground state.", "Tm is calculated as trivalent, with its 4f electrons held in the core, so their moment and levels are left out. Its PAW file is pslibrary's, regenerated with an added f projector that was set by agreement with VASP.", "Tm's empty 4f level may really lie below the conduction band, and narrow the gap.", "In our tests against measurement, r²SCAN bound U₂N₃ too strongly, by 0.12 to 0.15 eV per atom, though it had UN's formation energy right.", "The ground state's values with spin–orbit coupling are our DFT code's without it, plus the changes that VASP finds in r²SCAN, since our DFT code can't add it with our PAW files that hold 4f electrons in the core."], "caution": "The crystal's structure or ground state is in some doubt; see the notes after the results.", "structure": {"cell": {"a": 5.931, "b": 10.278, "c": 5.994, "beta": 109.27}, "sites": [["Ca", "2a", 0, 0, 0], ["Ca", "4g", 0, 0.3318, 0], ["Tm", "4h", 0, 0.1667, 0.5], ["U", "2d", 0, 0.5, 0.5], ["N", "4i", 0.2596, 0, 0.7143], ["N", "8j", 0.23, 0.3428, 0.7188]], "relaxed_in": "r²SCAN", "starting_structure": "a calculated one from the Alexandria database"}, "values": {"band_gap_eV": 2.8, "gap_type": "indirect", "valence_top_at": "near k = (0.3, 0, −0.37)", "conduction_bottom_at": "zone-boundary point k = (0, 1, 0)", "least_direct_gap_eV": 2.86, "least_direct_gap_at": "zone-boundary point k = (0.5, 0.5, −0.5)", "band_gap_with_spin_orbit_eV": 2.61, "least_direct_gap_with_spin_orbit_eV": 2.65}, "ground_state": {"method": "r²SCAN", "program": "our DFT code", "energy_above_hull_meV_per_atom": 0, "band_gap_eV": 1.73, "band_gap_with_spin_orbit_eV": 1.54, "magnetic_order_without_4f_moments": "none"}, "notes_on_the_results": {"notes": ["The gap with spin–orbit coupling is HSE06's, less the 0.19 eV that the coupling takes from the gap in VASP's r²SCAN on this structure. That is only an estimate, and may be too wide, since VASP's band edges weren't searched for. The least direct gap with it is estimated in the same way. The coupling can't be added in our DFT code, since our PAW files with 4f electrons in the core are only scalar-relativistic.", "The remaining notes are on the crystal's structure and ground state.", "The ground state's band edges weren't searched for again with spin–orbit coupling, so its gap with that may be too wide."]}, "run_times": {"this_property": ["Our DFT code, HSE06 single point with band energies (12 atoms, 4×4×4 k-mesh, bands at 4 k-points): 88 s on 16 vCPUs (Intel Xeon)."]}}